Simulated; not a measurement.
{"formula": "Fr2LiIr(CN)6", "space_group": "Fm-3m", "property": "band gap under pressure", "method": {"name": "r²SCAN, from cells of slightly less and more volume with the shape and atoms relaxed, at 0 K", "program": "dft", "known_error": "In our tests of r²SCAN on nine mostly stiff crystals without moments, the gap's dE/d ln V was on average 1.0 eV from the measured one and its dE/dP 7 meV per GPa, though a soft crystal's error per GPa can be many times that."}, "notes": ["The slopes leave out spin–orbit coupling, which can change them.", "The remaining notes are on the crystal's structure and ground state.", "Nearly all the compounds of Fr from which the hull is built are copies of like elements' compounds, so a missing competing phase is likelier than usual.", "The gap in r²SCAN is typically 20 to 30% too narrow, by our tests.", "With spin–orbit coupling a gap in r²SCAN is usually too narrow, so it needn't be nearer the real one than the gap without."], "caution": "Some of these results are doubtful; see the notes after them.", "structure": {"cell": {"a": 10.749}, "sites": [["Fr", "8c", 0.25, 0.25, 0.25], ["Li", "4a", 0, 0, 0], ["Ir", "4b", 0.5, 0.5, 0.5], ["C", "24e", 0.3131, 0, 0], ["N", "24e", 0.205, 0, 0]], "relaxed_in": "r²SCAN", "starting_structure": "a guess, made by putting other elements into another crystal's structure, with its cell estimated from like compounds, by learned potentials and a fit to DFT's volumes"}, "values": {"gap_slope_with_pressure_meV_per_GPa": 63.7, "gap_slope_with_log_volume_eV": -1.77, "least_direct_gap_slope_with_log_volume_eV": null, "hydrostatic_bulk_modulus_GPa": 27.9}, "ground_state": {"method": "r²SCAN", "program": "dft", "energy_above_hull_meV_per_atom": 0, "band_gap_eV": 5.72, "band_gap_with_spin_orbit_eV": 5.52, "magnetic_order": "none"}, "notes_on_the_results": {"notes": ["With 2% less and more volume (steps of 0.02 in ln V), and the shape and atoms relaxed, the pressure changes by +0.60 and −0.52 GPa, which is a bulk modulus of 27.9 GPa.", "The r²SCAN gap changes by +36 meV when squeezed and by −35 meV when stretched, so dE/d ln V is −1.77 eV and dE/dP is 63.7 meV per GPa.", "The least direct gap changes by −10 meV when squeezed and by −37 meV when stretched. Those make no single slope. The squeezed side alone gives a dE/d ln V of 0.48 eV and the stretched side −1.84, and neither counts as a result."]}, "run_times": {"this_property": ["r²SCAN relaxation in a fixed cell, 3 runs (16 atoms, 5×5×5 k-mesh): from 9 s (2 steps) to 17 s (3 steps) on 16 vCPUs (Intel Xeon), summing to 41 s.", "r²SCAN single point with band energies, 3 runs (16 atoms, 3×3×3 k-mesh, bands at 10 k-points): 13 to 14 s each on 4 vCPUs (Intel Xeon), summing to 40 s.", "Together these used 14 vCPU-minutes."]}}